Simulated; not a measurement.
{"formula": "MgPtAg", "space_group": "C2/m", "property": "orbital make-up of the electronic states", "method": {"name": "r²SCAN, with Löwdin's projections of the states", "program": "our DFT code", "known_error": "In our tests on 61 crystals, our DFT code and VASP agreed within 0.05 eV on a centre and 1 point on a share nine times in ten, but another choice of orbitals often changes a share by 10 to 60% of itself, and typically moves a centre by 0.1 eV, or by 0.3 for an early metal's d and 0.7 for a metal's p."}, "notes": ["Our DFT code projects the states on free atoms' orbitals, made orthogonal by Löwdin's method, and our own script averages over energy, so counts and shares are approximate.", "A shell's centre is the mean energy of the middle 80% of its filled states, over all its element's atoms, and its marks are the means around their 10% and 90% points. Its count includes its share of the bonds, so a formally empty shell has one too.", "Energies are from the Fermi level, and states are counted down to −12 eV. A shell may have gaps between its marks, so its centre is a mean and needn't be a level. Weight in a distant band can pull a mark far out, and the centre too.", "Densities of states are of both spins, and are converged to about 5%, except beside narrow peaks and in dips. Those at the Fermi level are averaged over about 0.1 eV, so beside a steep edge they take in its tail.", "These states are calculated without spin–orbit coupling, which would split Pt 5d."], "caution": "Some of these results are doubtful; see the notes after them.", "values": {"filled_shells": {"Pt 5d": {"electrons_per_atom": 9.4, "centre_eV": -2.95, "lower_mark_eV": -4.8, "upper_mark_eV": -1.6}, "Ag 4d": {"electrons_per_atom": 9.9, "centre_eV": -4.91, "lower_mark_eV": -6.2, "upper_mark_eV": -3.2}}, "states_at_the_fermi_level_per_eV_per_atom": 0.28, "mean_states_per_eV_per_atom_in_ranges_from_the_fermi_level": {"−1.5 to 0 eV": 0.35, "−0.3 to 0 eV": 0.28, "0 to 0.3 eV": 0.27, "0 to 1.5 eV": 0.27}, "shares_at_the_fermi_level_percent": {"Pt 5d": 22, "Ag 4d": 5, "the rest": 73}, "states_at_the_fermi_level_per_eV_per_atom_of_its_element": {"Pt 5d": 0.19, "Ag 4d": 0.045}}, "structure": {"cell": {"a": 14.449, "b": 2.953, "c": 4.687, "beta": 101.93}, "sites": [["Mg", "4i", 0.0773, 0, 0.2915], ["Pt", "4i", 0.4186, 0, 0.205], ["Ag", "4i", 0.249, 0, 0.7501]], "relaxed_in": "r²SCAN", "starting_structure": "a calculated one from the Alexandria database"}, "ground_state": {"method": "r²SCAN", "program": "our DFT code", "energy_above_hull_meV_per_atom": 106, "magnetic_order": "none"}, "notes_on_the_results": {"notes": ["Within 1.5 eV of the Fermi level the density of states, per eV and atom and averaged over about 0.1 eV, is highest (1.00) at the lower end of that range. Within 1.5 eV of the Fermi level it is lowest (0.23) at +0.60 eV.", "The rest of the states lies in shells that aren't named, such as most elements' outer s, or in no orbital, as between the atoms. At the Fermi level it is so large that the named shells are a poor description. Most metals' empty p shells aren't projected on, so their neighbours' counts and shares take in part of that weight."]}, "run_times": {"this_property": ["Our DFT code, r²SCAN single point with density of states (6 atoms, 1,152 k-points, 7,406-point k-mesh for the density of states): 57 s on 16 vCPUs (Intel Xeon)."]}}